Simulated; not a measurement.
{"formula": "Y4O(NO3)(OH)9", "space_group": "P2_1", "property": "Pockels effect", "method": {"name": "r²SCAN perturbation theory for χ⁽²⁾, the Raman tensors, the Born charges and the vibrations at Γ, in a clamped cell at 0 K and at low optical frequency", "program": "The DFT code, with our own scripts for combining those by Veithen, Gonze and Ghosez's formula", "known_error": "In our tests on ten bulk crystals with gaps over 1.5 eV in r²SCAN, a main entry was typically 16% from the measured one and 0.6 to 1.3 times it, but three or four times off against films of AlN and GaN, and other entries were rougher."}, "notes": ["r is in Voigt's notation, with x along a, y along b and z normal to both. Symmetry gives the entries that aren't listed, and all change sign in the inverted crystal.", "Each largest value is over all polarisations of the light and directions of the field. The field's sense, which isn't given, is the one that makes r positive, and its parts' signs follow that.", "A field E changes the refractive index n by −n³rE/2.", "The groups that contain hydrogen are held in one orientation here. In a real crystal such groups often turn or are disordered, which can average their share of the effect away.", "The electrons' and the ions' parts are given for the six largest entries only.", "The remaining notes are on the crystal's structure and ground state.", "The gap in r²SCAN is typically 20 to 30% too narrow, by our tests."], "structure": {"cell": {"a": 3.623, "b": 16.411, "c": 9.362, "beta": 101.37}, "sites": [["N", "2a", 0.1955, 0.0006, 0.2542], ["H", "2a", 0.0199, 0.4784, 0.0657], ["H", "2a", 0.0708, 0.1593, 0.1454], ["H", "2a", 0.0871, 0.8501, 0.1667], ["H", "2a", 0.2945, 0.548, 0.5135], ["H", "2a", 0.3169, 0.3582, 0.5963], ["H", "2a", 0.2755, 0.9095, 0.5248], ["H", "2a", 0.36, 0.6868, 0.7045], ["H", "2a", 0.4786, 0.893, 0.9458], ["H", "2a", 0.6354, 0.0596, 0.0452], ["Y", "2a", 0.1325, 0.3297, 0.273], ["Y", "2a", 0.2069, 0.722, 0.4003], ["Y", "2a", 0.368, 0.0399, 0.7328], ["Y", "2a", 0.4704, 0.2272, 0.9466], ["O", "2a", 0.0502, 0.2135, 0.1034], ["O", "2a", 0.0224, 0.9624, 0.1449], ["O", "2a", 0.1202, 0.0733, 0.2736], ["O", "2a", 0.0811, 0.47, 0.1699], ["O", "2a", 0.0939, 0.791, 0.175], ["O", "2a", 0.2116, 0.5764, 0.422], ["O", "2a", 0.259, 0.3105, 0.5355], ["O", "2a", 0.3275, 0.7367, 0.6497], ["O", "2a", 0.3174, 0.9104, 0.6294], ["O", "2a", 0.351, 0.1753, 0.7194], ["O", "2a", 0.443, 0.9649, 0.3454], ["O", "2a", 0.4967, 0.0899, 0.964], ["O", "2a", 0.4547, 0.8399, 0.9019]], "relaxed_in": "r²SCAN", "starting_structure": "a calculated one from the Materials Project"}, "values": {"largest_r_pm_per_V": 0.74, "largest_n3r_pm_per_V": 3.81, "largest_n3r_over_the_permittivity_along_the_field_pm_per_V": 0.48, "of_the_largest_r": {"light_polarised": "at θ = 55° from z and φ = 0° from x", "field": "along b", "electrons_part_pm_per_V": 0.17, "ions_part_pm_per_V": 0.57, "clamped_permittivity_along_the_field": 7.88}, "r_pm_per_V": {"r52": 0.67, "r63": 0.41, "r43": -0.34, "r61": 0.34, "r41": 0.28, "r12": 0.28, "r22": -0.22, "r32": -0.21}, "electrons_parts_pm_per_V": {"r52": 0.13, "r63": 0.12, "r43": 0.13, "r61": 0.02, "r41": 0.13, "r12": 0.02}, "ions_parts_pm_per_V": {"r52": 0.54, "r63": 0.28, "r43": -0.47, "r61": 0.32, "r41": 0.16, "r12": 0.26}, "refractive_indices_for_light_polarised": {"at θ = 55° from z and φ = 180° from x": 1.676, "along b": 1.721, "at θ = 35° from z and φ = 0° from x": 1.73}}, "ground_state": {"method": "r²SCAN", "program": "dft", "energy_above_hull_meV_per_atom": 0, "magnetic_order": "none"}, "notes_on_the_results": {"notes": ["The electrons' response keeps r²SCAN's own gap, which is about 3.9 eV on its k-mesh, though a mesh can miss the band edges. The cell is clamped, as above its acoustic resonances, so the part that a piezoelectric strain adds is left out.", "An assumed error of 0.06 eV/Å² in the force constants could change the largest r by about 0.12 pm/V.", "The product n³r is largest for about the same light and field as r.", "The ratio of n³r to the clamped permittivity along the field is largest for about the same light and field as r."]}, "run_times": {"this_property": ["r²SCAN DFPT Raman tensors and χ⁽²⁾ with their ground state (54 atoms, 10 k-points, 24-point k-mesh for the density and further k-points of its own for the field's response): 4.0 min on 16 vCPUs (Intel Xeon).", "r²SCAN DFPT Γ-point phonons, permittivity and Born charges with their ground state (54 atoms, 20 k-points, further k-points of its own for the field's response): 13 min on 16 vCPUs (Intel Xeon).", "Together these used 4.6 vCPU-hours."]}}